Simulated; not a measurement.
{"formula": "CrMoS4", "space_group": "P-6m2", "property": "lattice thermal conductivity", "of": {"temperature_K": 600}, "method": {"name": "the phonons' Boltzmann equation with three-phonon, four-phonon and isotope scattering but none by electrons or spins, and wave-like tunnelling between branches, on forces from r²SCAN+rVV10", "program": "The DFT code, phono3py 4.13 and FourPhonon 1.3, with our own scripts for the force constants", "known_error": "In our test of r²SCAN+rVV10 near 300 K on 14 crystals of layers or chains, and none of molecules, it was typically a factor of 1.4 from the measured value, and mostly too high. None of those was a metal or a magnet, or held hydrogen."}, "notes": ["Cr and Mo are ordered here on sites with like surroundings, over which a real sample may mix them at random. The conductivity is the ordered model's. Scattering by disorder is left out, so the disordered alloy's may be several times lower, above all where it mixes unlike masses.", "The conductivity is a mean over directions, for the perfect lattice as it is at 0 K, whether or not that survives to this temperature.", "The force constants were fitted to the forces in 32 randomly displaced supercells, without the long-range forces of Born charges, which need a gap.", "Across weak bonds the value is the least sure: in three layered crystals, other random supercells moved it by 11 to 24%, and the ratio of the best direction to the worst by up to 37%.", "The strongest bonds set the cubic forces' share, which says little of a loosely held atom.", "The carriers' medians are weighted by the heat that each mode carries, and that of the free path needn't be the product of the other two. These medians follow whichever modes still carry the heat, so more scattering can raise them.", "The carriers' speed along a direction is only its part that way, and the figures that name no direction are of the mean.", "Branches are counted from the lowest at each wavevector.", "The phonons' mesh has 2,205 wavevectors, and a listed mode's share of the heat is that of all its equivalent wavevectors together. The modes nearest Γ also stand for the longer waves that the mesh misses, so their shares, and those of the lowest frequencies, depend on the mesh.", "The grains' walls are taken to scatter every phonon. The values by axis within one grain include tunnelling.", "An element's sites are numbered in the order in which the structure lists them.", "The heat capacity and the diffusivity too are the vibrations' alone.", "The supercells' electrons are smeared by 0.2 eV, which weakens any anomaly that comes from the Fermi surface.", "Wavevectors q are in the reciprocal axes of the conventional cell.", "The remaining notes are on the crystal's structure and ground state.", "r²SCAN+rVV10 can give a metal moments that are too large, or that the real one lacks, and can choose the wrong order."], "caution": "Some of these results are doubtful; see the notes after them.", "structure": {"cell": {"a": 3.154, "c": 12.312}, "sites": [["Cr", "1a", 0, 0, 0], ["Mo", "1b", 0, 0, 0.5], ["S", "2h", "1/3", "2/3", 0.1173], ["S", "2i", "2/3", "1/3", 0.3732]], "relaxed_in": "r²SCAN+rVV10", "starting_structure": "a calculated one from the Open Quantum Materials Database"}, "values": {"conductivity_W_per_m_K": 25, "conductivity_by_axis_W_per_m_K": {"a": 37, "b": 37, "c": 1.1}, "isotopically_pure_conductivity_W_per_m_K": 26, "conductivity_in_100_nm_grains_W_per_m_K": 15, "conductivity_by_axis_within_one_100_nm_grain_W_per_m_K": {"a": 23, "b": 23, "c": 0.49}, "frequency_below_which_heat_is_carried_in_100_nm_grains_cm-1": {"50%": 117, "90%": 189}, "percent_of_heat_by_the_lowest_three_branches_in_100_nm_grains": 48, "lattice_thermal_diffusivity_mm2_per_s": 11, "isochoric_heat_capacity_MJ_per_m3_K": 2.24, "heat_carriers": {"median_free_path_nm": 56, "median_speed_km_per_s": 3.8, "median_lifetime_ps": 11, "percent_of_heat_capacity_that_carries_half_the_heat": 3.9}, "heat_carriers_along_the_best_direction": {"median_speed_km_per_s": 3.3, "median_lifetime_ps": 11, "percent_of_heat_capacity_that_carries_half_the_heat": 2.5}, "heat_carriers_along_the_worst_direction": {"median_speed_km_per_s": 1.8, "median_lifetime_ps": 41, "percent_of_heat_capacity_that_carries_half_the_heat": 0.05}, "frequency_below_which_heat_is_carried_cm-1": {"50%": 104, "90%": 175}, "percent_of_heat_by_frequency_cm-1": {"0 to 25": 4, "25 to 50": 15, "50 to 75": 17, "75 to 100": 12, "100 to 125": 15, "125 to 150": 16, "150 to 175": 11, "175 to 200": 5, "200 to 225": 2, "over 225": 3}, "percent_of_heat_by_branch": {"1": 16, "2": 18, "3": 13, "4": 18, "5": 13, "6": 20, "7 to 18": 3}, "modes_that_carry_the_most_heat": [{"branch": 4, "at": "q = (1/21, 0, 1/5)", "equivalent_wavevectors": 12, "frequency_cm-1": 39, "speed_km_per_s": 6.0, "lifetime_ps": 41, "percent_of_heat": 2.2}, {"branch": 4, "at": "q = (1/21, 0, 0)", "equivalent_wavevectors": 6, "frequency_cm-1": 38, "speed_km_per_s": 6.3, "lifetime_ps": 47, "percent_of_heat": 1.5}, {"branch": 2, "at": "q = (1/21, 0, 1/5)", "equivalent_wavevectors": 12, "frequency_cm-1": 25, "speed_km_per_s": 3.8, "lifetime_ps": 61, "percent_of_heat": 1.4}, {"branch": 6, "at": "q = (2/21, 1/21, 2/5)", "equivalent_wavevectors": 24, "frequency_cm-1": 104, "speed_km_per_s": 6.0, "lifetime_ps": 15, "percent_of_heat": 1.3}, {"branch": 6, "at": "q = (2/21, 1/21, 1/5)", "equivalent_wavevectors": 24, "frequency_cm-1": 104, "speed_km_per_s": 6.0, "lifetime_ps": 14, "percent_of_heat": 1.2}, {"branch": 2, "at": "q = (1/21, 0, 0)", "equivalent_wavevectors": 6, "frequency_cm-1": 23, "speed_km_per_s": 4.0, "lifetime_ps": 99, "percent_of_heat": 1.2}, {"branch": 6, "at": "q = (1/7, 1/21, 2/5)", "equivalent_wavevectors": 24, "frequency_cm-1": 136, "speed_km_per_s": 5.5, "lifetime_ps": 15, "percent_of_heat": 1.0}, {"branch": 5, "at": "q = (1/21, 0, 2/5)", "equivalent_wavevectors": 12, "frequency_cm-1": 42, "speed_km_per_s": 5.2, "lifetime_ps": 28, "percent_of_heat": 1.0}], "heat_capacity_weighted_anharmonic_linewidth_percent_of_frequency": 0.64, "cubic_forces_at_classical_thermal_displacements_percent_of_harmonic": 17, "four_phonon_percent_of_heat_carrying_phonons_scattering": 6, "tunnelling_percent_of_conductivity": 0}, "ground_state": {"method": "r²SCAN+rVV10", "program": "dft", "energy_above_hull_meV_per_atom": 95, "magnetic_order": "antiferromagnetic"}, "notes_on_the_results": {"notes": ["The forces are those of the antiferromagnetic state that was calculated, at 0 K. Its spins then have less symmetry than the crystal, so the fit averages the force constants over their domains, and misses the harmonic forces by 3.3%. Heat that the spins carry is left out, and so is their scattering of phonons. That scattering would lower the lattice's part, above all where the spins are disordered.", "In r²SCAN+rVV10 the crystal has no gap, or one of under 0.1 eV. Heat that electrons carry, which is most of a good metal's, is left out, and so is their scattering of phonons. In our test, InAs, InSb and black phosphorus, whose calculated gaps are under 0.1 eV, came within 13% of their measured conductivities. Cu, TiC and θ-TaN came within 15% of the lattice's part in published calculations that have that scattering, but W was 4 times as high. Al was about 2 to 3.5 times as high as published even without it. TiN, HfN, TaC and NbC, which were checked for their high values, were 4 to 9 times as high as published lattice parts.", "The conductivity would be 9% higher without four-phonon scattering, and 19% lower in the relaxation-time approximation.", "Our own correction for the longest sound waves, which phono3py's mesh samples poorly, gives 3% of the conductivity.", "By the fitted force constants, the lowest optical mode at Γ is 26 cm⁻¹, moving the atoms mostly perpendicular to c, with 49% of its kinetic energy on S (32% on S1 and 17% on S2), 26% on Cr and 25% on Mo; and the lowest mode of the waves that double the cell, at A, is 17 cm⁻¹, moving the atoms mostly perpendicular to c, with 60% of its kinetic energy on Mo and 40% on S (40% on S2). Under 40 cm⁻¹ the fit can be off by tens of cm⁻¹, and can hide a weak instability. A mode can be low because its atoms are heavy, so these shares needn't show which atom is held most loosely.", "A separate calculation of its harmonic spectrum, by frozen waves, found no imaginary mode at its own wavevectors.", "The remaining notes are on the crystal's structure and ground state.", "A non-collinear magnetic order, of which none was calculated, is likely to be lower.", "The ground state's bands, in r²SCAN+rVV10, touch or overlap only slightly, and that functional can close a real gap."]}, "run_times": {"this_property": ["Drawing of randomly displaced supercells: 1 s on 4 vCPUs (AMD EPYC).", "r²SCAN+rVV10 single point, 36 runs (spin-polarised): from 40 s (72 atoms, 12 k-points) to 7.6 min (120 atoms, 36 k-points) on 16 vCPUs (AMD EPYC), summing to 85 min.", "phono3py and FourPhonon, phonon Boltzmann transport with three-phonon scattering and randomly sampled four-phonon processes, after a fit of force constants to given forces (6 atoms, 2,205 three-phonon q-points): 4.6 min on 16 vCPUs (AMD EPYC).", "Together these used 24 vCPU-hours."]}}